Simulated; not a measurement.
{"step": "AlH(CH3)2* → Al(CH3)2* + H*", "covered_by": "N(CH3)2*, 6 in the cell, or 4.4 a nm²", "face": "γ-TiAl(110)", "about": "Part of a network of reactions for the thermal atomic layer deposition of TiAl on itself. The slab was cut from the crystal at rev-vdW-DF2's lattice (a = 2.808, c = 4.064 Å), and is 8.4 Å thick, with its lowest 57% of atoms held and Al outermost. Its indices are those of the usual four-atom cell, whose a is √2 times that one. In rev-vdW-DF2 it had the lowest surface energy, by only 1 to 3%, of 8 endings of 5 low-index faces that aren't polar, each in its smallest cell, at chemical potentials midway between those of the film's equilibria with its two neighbouring solids. In rev-vdW-DF2's tests of this slab with Cl, CO and an adatom, a finer k-mesh than the energies' moved an energy of adsorption by up to 0.02 eV (1.3%), a wider cell (where the site was the same) by 0.02 eV (1.4%), and more held layers by 0.09 eV (6.0%), where the percentages are of those energies' mean size. The film is taken to be this form of the crystal, though it may grow in another, or be amorphous. The clean slab has no moment in rev-vdW-DF2, but r²SCAN+rVV10 has a magnetic state that is 5 meV an atom lower, which isn't used.", "method": "Plane-wave PAW DFT in our DFT code. rev-vdW-DF2 made the structures and vibrations, from starts that learned potentials proposed, and r²SCAN+rVV10, optB88-vdW and RPBE are single points on those structures. optB88-vdW is close kin to rev-vdW-DF2, so their agreement shows little. RPBE has no dispersion, so it binds large fragments too weakly, to the slab and to each other. A star marks what is adsorbed. Energies are electronic, with no zero-point energy unless they say so. PET-MAD ran with D3 dispersion. The slab is Al48Ti36, with its lowest 48 atoms held, in a cell of 1.37 nm² by 25 Å, with a dipole correction. Its k-mesh is 2×2 shifted for structures and 3×3 for energies, which are extrapolated from a Gaussian smearing of 0.2 eV. Each energy had a search for lower electronic states. rev-vdW-DF2's also tested for a magnet, and the other methods have spin only where it found one. In a bond or a structure the slab's atoms are marked (s) and the layer's (l), and z is from the slab's highest atom under the layer alone. Atoms count as bonded within 1.22 times the sum of their covalent radii plus 0.1 Å, and hollows of different stacking aren't told apart. Wavenumbers are with the slab held still, so by the reduced mass the stretch of a bond to one of its atoms is too low, by up to about half where that atom is much the lighter. The layer is held still too, so the stretch of a heavy atom's bond to one of its light atoms can be several times too low. The layer's copies are spectators, and whatever the equation names is added to them. Every structure has that same count, which stay whole on the slab but are arranged anew, and its energy is taken against the layer alone, as its own search arranged it, which needn't be the lowest way. What is added can squeeze the spectators into the rest of a small cell, which can cost more than on a wide face at this coverage. Only a metal atom that is added, bare or in a complex, may bond to spectators, and not if one of its ligands is their like. Any other bond to one counts as another species, and so as another step. Whether such a layer would form, or last at a process's temperature, isn't tested here. Each reactant and product is at its lowest found, in a cell of its own with the whole layer. But AlH(CH3)2* was sought by landing the free molecule, so a lower form may lie behind a barrier. A path may pass through such a form, and the values still count from the given one.", "the_layer_alone_in_rev-vdW-DF2": {"copies_by_their_bonds": {"N to 2 Al": 4, "N to 1 Al": 2}}, "search": "The learned potential PET-MAD began 18 scans and 40 guesses with the bonds half made, tried tops in 64 further arrangements of the spectators, and refined the lowest. DFT tried 3 of its lowest paths, and a lower one may exist. Moves between sites, of the spectators too, are taken to be faster than the step.", "known_errors": ["Against 15 barriers of small molecules on Ru, Rh, Ir and NiAl, derived from measurements (three are those of functionals that match molecular beams, one of them RPBE), the mean absolute error was 0.41 eV (46% of the mean size) in rev-vdW-DF2, 0.50 (55%) in r²SCAN+rVV10, 0.35 (39%) in optB88-vdW and 0.16 (18%) in RPBE. On average rev-vdW-DF2 put the 7 from the gas 0.56 eV (77%) too low, the 5 splittings on the surface 0.29 eV (31%) too low and the 3 recombinations 0.28 eV (22%) too high. In rev-vdW-DF2, 29 differences between them of over 0.2 eV (0.87 on average) were 58% off, and 86% had the right sign. So rev-vdW-DF2 missed our pass mark (0.2 eV and 25%, with differences under 50% off and 85% right in sign). RPBE met it. Trends between faces are barely tested. No measured case had a halogen, a precursor or a large ligand, or was on Mo or a silicide.", "In all 26 whole reactions that were checked against tabulated enthalpies (of metal halides, carbonyls and RuO₄), all four methods put the way from the gaseous precursor to the film too far uphill, by a mean 1.6 to 1.9 eV a molecule (47% to 57% of the mean size). Their spread doesn't show this error, and how it's shared among the steps is unknown.", "That check is of clean faces. Among spectators only two values were checked, water's binding among O on Ru and CO's barrier to burning among O on Rh (with 0.44 of a layer, against the measured 0.5), and the mean absolute error was 0.18 eV (20% of the mean size) in rev-vdW-DF2, 0.33 (37%) in r²SCAN+rVV10, 0.18 (21%) in optB88-vdW and 0.27 (30%) in RPBE. These are too few for a pass.", "A lower arrangement may exist. A fragment that is no step's reactant has seldom had such a start.", "Of 161 random states and tops on covered faces, a search twice as long from another seed found one lower by over 0.1 eV for 29 (18%), by 1.12 eV at most, and only a higher one for 25. It found one for 1 of the 2 that had none.", "In 14 random cases with no spin in the narrower cells, VASP's r²SCAN+rVV10 gave the saddles' heights over their two ends within 0.008 eV of this program's on average (1.0% of their mean size), and 0.04 eV at worst."], "outcome": "The top is a saddle that was converged on DFT's forces, with a negative curvature along its mode. DFT relaxations from its two sides gave the structures before and after it. Those could stop at 0.05 eV/Å, so either may be a shelf and no true minimum.", "top_above_the_reactants_eV": {"covered": {"rev-vdW-DF2": 0.03, "r²SCAN+rVV10": 0.02, "optB88-vdW": 0.04, "RPBE": 0.02, "range": "0.02 eV, of values near zero (0.02 eV without RPBE)"}, "clean": {"rev-vdW-DF2": 0.04, "r²SCAN+rVV10": 0.02, "optB88-vdW": 0.04, "RPBE": 0.04}}, "top_above_the_free_molecule_eV": {"covered": {"rev-vdW-DF2": -0.74, "r²SCAN+rVV10": -1.03, "optB88-vdW": -0.75, "RPBE": 0.84, "range": "1.87 eV, 223% of their mean size (0.29 eV without RPBE)", "signs": "differ, but only by RPBE's"}, "clean": {"rev-vdW-DF2": -1.55, "r²SCAN+rVV10": -1.79, "optB88-vdW": -1.45, "RPBE": -0.81}}, "top_above_the_products_eV": {"covered": {"rev-vdW-DF2": 0.98, "r²SCAN+rVV10": 1.08, "optB88-vdW": 1.02, "RPBE": 1.14, "range": "0.16 eV, 15% of their mean size (0.10 eV without RPBE)"}, "clean": {"rev-vdW-DF2": 0.25, "r²SCAN+rVV10": 0.22, "optB88-vdW": 0.28, "RPBE": 0.29}}, "reaction_energy_eV": {"covered": {"rev-vdW-DF2": -0.95, "r²SCAN+rVV10": -1.06, "optB88-vdW": -0.98, "RPBE": -1.12, "range": "0.17 eV, 17% of their mean size (0.11 eV without RPBE)", "signs": "agree"}, "clean": {"rev-vdW-DF2": -0.22, "r²SCAN+rVV10": -0.19, "optB88-vdW": -0.24, "RPBE": -0.26}}, "rise_of_the_top_from_the_clean_face_eV": {"rev-vdW-DF2": 0.81, "r²SCAN+rVV10": 0.76, "optB88-vdW": 0.7, "RPBE": 1.65, "range": "0.95 eV, 97% of their mean size (0.11 eV without RPBE)", "signs": "agree"}, "entrance": "PET-MAD pressed the molecule through the layer onto the slab and lifted it off in several ways, and DFT relaxed only the highest point of the lowest one or two, with the height of its centre held and springs that keep its bonds from stretching far, which can raise it. A point whose layer then moved by over 0.8 Å is passed over, so the easiest way in may be lower. It lay 3.1 Å from the slab, and at 0.07 eV against the free molecule in rev-vdW-DF2. So no clear barrier over the gas was seen, but the potential may hide one further in. The layer moved by up to 0.5 Å in that relaxation, so a point further in may lie higher.", "rates": {"about": "By transition-state theory, at kT/h over the highest in free energy of the top and the two sides, with no tunnelling, diffusion or count of equivalent paths. Where two fragments meet, a constant is per site, and is to be multiplied by both coverages. The adsorbate's atoms vibrate harmonically on a rigid slab, with imaginary modes and those under 50 cm⁻¹ raised to that, which understates the entropy of what is loosely bound. They leave out the layer's own vibrations and the entropy of its arrangements.", "°C": [200, 300, 400], "forward": {"rev-vdW-DF2_zero_point_change_to_the_top_eV": -0.04, "rev-vdW-DF2_prefactor_over_the_top_at_300_°C_per_s": "9.2e+12", "log10_rate_constant_per_s": {"rev-vdW-DF2": [13.0, 13.1, 13.1], "r²SCAN+rVV10": [13.0, 13.1, 13.1], "optB88-vdW": [13.0, 13.0, 13.0], "RPBE": [13.0, 13.1, 13.1], "range": [0.0, 0.1, 0.1], "range_without_RPBE": [0.0, 0.1, 0.1]}}, "backward": {"rev-vdW-DF2_zero_point_change_to_the_top_eV": -0.09, "rev-vdW-DF2_prefactor_over_the_top_at_300_°C_per_s": "3.8e+13", "log10_rate_constant_per_s": {"rev-vdW-DF2": [4.0, 5.8, 7.0], "r²SCAN+rVV10": [2.8, 4.8, 6.3], "optB88-vdW": [3.6, 5.4, 6.7], "RPBE": [2.2, 4.3, 5.8], "range": [1.8, 1.5, 1.2], "range_without_RPBE": [1.2, 1.0, 0.7]}}, "from_the_gas": {"about": "Of an ideal gas that is trapped at every collision, and then either leaves or takes this step, on 15 sites a nm². It assumes a free way to where the path begins, which may be a ready hole in the layer, so the real chance may be orders of magnitude lower.", "collisions_per_site_and_s_at_10_Pa": [11000.0, 9600.0, 8900.0], "log10_chance_per_collision_if_the_way_in_is_free": {"rev-vdW-DF2": [0.0, 0.0, -0.3], "r²SCAN+rVV10": [0.0, 0.0, 0.0], "optB88-vdW": [0.0, 0.0, -0.2], "RPBE": [-14.7, -13.0, -11.7], "range": [14.7, 13.0, 11.7], "range_without_RPBE": [0.0, 0.0, 0.3]}}}, "in_rev-vdW-DF2": {"apart": {"AlH(CH3)2*": "Al to 2 Al and 2 Ti; C to 1 Al; H to 1 Ti", "Al(CH3)2*": "Al to 2 Al and 1 Ti; Al to a spectator's N", "H*": "H to 1 Al and 2 Ti"}, "along_the_path": {"before": {"eV_against_the_top_on_the_structures_mesh": -0.03, "parting_Al1–H10_Å": 1.84, "bonded": "Al to 2 Al and 2 Ti; C to 1 Al; H to 1 Ti"}, "top": {"eV_against_the_top_on_the_structures_mesh": 0.0, "parting_Al1–H10_Å": 2.16, "bonded": "Al to 2 Al and 2 Ti; H to 1 Al and 1 Ti"}, "after": {"eV_against_the_top_on_the_structures_mesh": -0.38, "parting_Al1–H10_Å": 3.71, "bonded": "Al to 2 Al and 1 Ti; C to 1 Al; H to 1 Al and 2 Ti"}}, "at_the_top": {"bonds_to_the_slab_Å": {"Al1–Al(s)": [2.62, 2.69], "Al1–Ti(s)": [2.8, 3.06], "H10–Ti(s)": [1.87], "H10–Al(s)": [1.98]}, "own_bonds_Å": {"Al1–C2": 2.07, "Al1–C6": 2.02}, "bader_charge_e": -0.92, "bader_charges_e": {"Al1": 1.35, "C2": -0.76, "C6": -0.68}, "work_function_eV": {"the_layer_alone": 3.45, "with_it": 3.44}, "wavenumbers_cm-1": "437i 72 94 137 158 175 185 202 265 297 499 513 544 563 583 605 683 1156 1180 1330 1381 1386 1397 1404 2901 2902 2966 2971 2997 3003", "to_the_nearest_spectators_Å": ["H4–H(l) 2.02", "H3–H(l) 2.20", "H7–H(l) 2.21"], "structure_Å": "Al1 0.00 0.00 1.01; C2 1.70 -0.19 2.17; H3 1.39 -1.04 2.81; H4 2.75 -0.40 1.91; H5 1.71 0.72 2.79; C6 -1.27 -0.06 2.57; H7 -2.30 0.29 2.41; H8 -0.85 0.54 3.40; H9 -1.34 -1.10 2.93; H10 0.38 1.94 0.14; Ti(s) -0.02 -1.61 -1.60; Ti(s) 0.03 1.17 -1.53; Al(s) 2.23 -0.33 -0.33; Al(s) -2.24 -0.20 -0.47; Al(s) 2.19 2.50 -0.44; H(l) 4.27 -1.72 1.73; H(l) 0.65 -3.04 2.30; H(l) -4.23 1.15 1.75"}}, "notes": ["In RPBE the reactant lies above the free molecule at this structure, so barriers and rates from that state mean little there."], "doubts": ["Some of these results are doubtful; see the notes after them."], "notes_on_the_results": {"doubts": ["In rev-vdW-DF2 3 of 5 starts of AlH(CH3)2* didn't stay as they were. The lowest of those became Al(CH3)2* + H*, 0.64 eV below the given state, which may be short-lived.", "In rev-vdW-DF2 5 of 7 starts of Al(CH3)2* on the clean face didn't stay as they were. The lowest of those became Al(CH3)* + CH3*, 0.29 eV below the given state, which may be short-lived."]}, "run_times": ["a search for a fragment's layers with the learned potential PET-MAD (192 atoms): 5,707 s on 16 vCPUs (AMD EPYC).", "anneals by molecular dynamics, and relaxations with a learned potential, and not DFT (138 atoms): 104 s on one shared H100.", "relaxations with a learned potential, and not DFT (138 atoms): 2 s on one shared H100.", "rev-vdW-DF2 relaxation of a slab in our DFT code, 5 runs (138 atoms): 102 to 225 s each on 16 vCPUs (AMD EPYC, Intel Xeon).", "rev-vdW-DF2 single point on a slab in our DFT code, with a search for lower electronic states, 4 runs (138 to 148 atoms): 29 to 531 s each on 16 vCPUs (AMD EPYC).", "a search for a fragment's poses with the learned potential PET-MAD (94 atoms): 965 s on 16 vCPUs (AMD EPYC).", "a search for a step's saddles with the learned potential PET-MAD, 2 runs (94 to 148 atoms): 1,310 to 1,543 s each on 16 vCPUs (AMD EPYC).", "a search for a fragment's poses among spectators with the learned potential PET-MAD (148 atoms): 2,317 s on 16 vCPUs (Intel Xeon).", "rev-vdW-DF2 search for a saddle and its ends in our DFT code, with the learned potential PET-MAD choosing the steps (148 atoms): 753 s on 16 vCPUs (AMD EPYC).", "r²SCAN+rVV10 single point on a slab in our DFT code, with a search for lower electronic states, 2 runs (138 to 148 atoms): 151 to 457 s each on 16 vCPUs (AMD EPYC, Intel Xeon).", "optB88-vdW single point on a slab in our DFT code, with a search for lower electronic states, 2 runs (138 to 148 atoms): 47 to 239 s each on 16 vCPUs (AMD EPYC, Intel Xeon).", "RPBE single point on a slab in our DFT code, with a search for lower electronic states, 2 runs (138 to 148 atoms): 75 to 144 s each on 16 vCPUs (Intel Xeon).", "rev-vdW-DF2 force constants of an adsorbate by finite differences in our DFT code, 2 runs (148 atoms): 611 to 1,153 s each on 16 vCPUs (Intel Xeon)."]}